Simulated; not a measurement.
{"formula": "Fe4Pt5Cu", "space_group": "P4/mmm", "property": "plasma frequency and Fermi velocity", "method": {"name": "r²SCAN", "program": "The DFT code and BoltzTraP2 26.3.1", "known_error": "In our tests on 28 metals, its plasma frequencies missed the measured ones by 13% in the median and were mostly too high, most of all in the magnets Fe and FeSn, at 1.7 and 2.6 times the measured."}, "notes": ["BoltzTraP2 interpolated the bands from 180 irreducible k-points. The sums over the Fermi surface are at 300 K, without spin–orbit coupling. The plasma frequency is Drude's, unscreened. All electrons are taken to have one mean free path λ, which isn't calculated. Correlations that make electrons heavier are left out.", "These are the figures of the magnetic order that is given, and can change much with that order.", "The remaining notes are on the crystal's structure and ground state.", "r²SCAN puts the magnetic metals Cr, Fe and Co too low in energy beside many of their compounds, so one that has been made can seem unstable, most of all where that element is among its competing phases.", "r²SCAN can give a metal moments that are too large, or that the real one lacks, and can choose the wrong order."], "structure": {"cell": {"a": 2.741, "c": 18.391}, "sites": [["Fe", "2g", 0, 0, 0.1009], ["Fe", "2g", 0, 0, 0.3029], ["Pt", "1c", 0.5, 0.5, 0], ["Pt", "2h", 0.5, 0.5, 0.2017], ["Pt", "2h", 0.5, 0.5, 0.4012], ["Cu", "1b", 0, 0, 0.5]], "relaxed_in": "r²SCAN", "starting_structure": "a calculated one from the Alexandria database"}, "values": {"plasma_frequency_eV": 6.53, "rms_fermi_velocity_1e5_m_per_s": 6.16, "resistivity_times_mean_free_path_1e-16_ohm_m2": 8.46, "lowest_plasma_frequency_eV": 5.58, "highest_plasma_frequency_eV": 6.96, "resistivity_times_mean_free_path_along_best_axis_1e-16_ohm_m2": 6.85, "resistivity_times_mean_free_path_along_worst_axis_1e-16_ohm_m2": 16.0, "spin_polarisation_of_current_percent": 42}, "ground_state": {"method": "r²SCAN", "program": "dft", "energy_above_hull_meV_per_atom": 18, "magnetic_order": "ferromagnetic"}, "notes_on_the_results": {"notes": ["The plasma frequency is 6.96 eV in the ab plane and 5.58 along c, with a root mean square of 6.53.", "The resistivity times λ is 6.85 × 10⁻¹⁶ Ω m² in the ab plane and 16.0 along c, with a harmonic mean of 8.46.", "The mean plasma frequency is 5.50 eV for the majority spin and 3.51 eV for the minority spin, which add in squares. In these sums the two spins have 0.14 and 0.45 states per eV and atom, with root-mean-square velocities of 10.6 and 3.80 × 10⁵ m/s. With one relaxation time, the current's spin polarisation is 42%, in favour of the majority spin."]}, "run_times": {"this_property": ["r²SCAN single point with band energies, 3 runs (10 atoms, 676 k-points, spin-polarised): from 19 s (bands at 77 k-points) to 30 s (bands at 320 k-points) on 16 vCPUs (AMD EPYC), summing to 74 s.", "BoltzTraP2, band interpolation and Boltzmann transport, 2 runs (10 atoms, 28 bands): 37 s (77 irreducible k-points) and 38 s (180 irreducible k-points) on 4 vCPUs (AMD EPYC).", "Together these used 25 vCPU-minutes."]}}